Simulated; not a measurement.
{"formula": "C2H6KN4O4P", "space_group": "Fdd2", "property": "surface energy and band edges", "of": {"face": "(0 1 1)", "terminations": ["O (out of O2N), with H at 0.28 Å, H at 0.56 Å, N (out of NH) at 0.85 Å and P at 1.38 Å beneath it as cut", "H (out of NH), with ON (out of O2N) at 0.88 Å and H at 1.33 Å beneath it as cut"]}, "method": {"name": "r²SCAN+rVV10 on a slab", "program": "dft"}, "notes": ["The cut isn't flat, but goes round some atoms.", "The cut breaks 9.3 K–O (2.92 to 3.00 Å) bonds per nm², besides 7.0 H···O (1.82 to 1.86 Å) hydrogen bonds, for the two new faces together.", "The slab's two sides differ, so its energy and stress are their means, and any pair of numbers is in the order of the terminations.", "The slab is bare and stoichiometric. A learned potential (PET-OMat) chose its cut.", "The remaining notes are on the crystal's structure and ground state.", "The gap in r²SCAN+rVV10 is typically 20 to 30% too narrow, by our tests."], "caution": "Some of these results are doubtful; see the notes after them.", "structure": {"cell": {"a": 10.336, "b": 12.542, "c": 10.842}, "sites": [["K", "8a", 0, 0, -0.0043], ["C", "16b", 0.0821, 0.1377, 0.7138], ["P", "8a", 0, 0, 0.3133], ["O", "16b", 0.0178, 0.3607, 0.28], ["O", "16b", 0.032, 0.1003, 0.245], ["N", "16b", 0.0981, 0.2987, 0.9497], ["N", "16b", 0.1219, 0.2288, 0.6562], ["H", "16b", 0.0281, 0.2941, 0.8848], ["H", "16b", 0.0669, 0.2939, 0.679], ["H", "16b", 0.1132, 0.4796, 0.2327]], "relaxed_in": "r²SCAN+rVV10", "starting_structure": "a calculated one from the Materials Project", "slab": {"atoms": 180, "thickness_A": 20.5, "surface_cell": {"a": 8.29, "b": 10.34, "gamma": 90.0}}}, "values": {"mean_surface_energy_J_per_m2": null, "ionisation_energy_eV": null, "electron_affinity_eV": null}, "ground_state": {"method": "r²SCAN+rVV10", "program": "dft", "energy_above_hull_meV_per_atom": 30, "magnetic_order": "none"}, "notes_on_the_results": {"notes": ["As cut, the slab has an electric field inside, from a polar cut or from charge that passes between its sides, and it wasn't relaxed. Another termination of this face needn't have one. Such a field tilts a slab's levels, and makes its energy depend on its thickness. So its figures are unreliable, and none is given as a value."], "on_the_method": {"known_error": "None applies, since it gives no value."}}, "run_times": {"this_property": ["The learned potential PET-OMat, first guess at the structure, which DFT may not use (36 atoms): 17 s on 4 vCPUs (AMD EPYC).", "The learned potential PET-OMat, screening and relaxations of candidate slabs, 5 runs: from 4.2 min (at most 128 atoms, 1 face) to 9.4 min (at most 200 atoms, 4 faces) on 16 vCPUs (AMD EPYC), summing to 32 min.", "r²SCAN+rVV10 relaxation in a fixed cell, 4 runs (cell with vacuum): from 71 s (72 atoms, 9 k-points, 9 steps) to 1.7 min (108 atoms, 4 k-points, 12 steps) on 16 vCPUs (Intel Xeon), summing to 5.6 min.", "r²SCAN+rVV10 single point, 12 runs: from 22 s (108 atoms, 6 k-points, cell with vacuum) to 3.8 min (36 atoms, 616 k-points) on 16 vCPUs, summing to 18 min.", "r²SCAN+rVV10 single point, 4 runs (36 atoms): from 36 s to 46 s (both of those: 36 k-points) on 4 vCPUs (Intel Xeon), summing to 2.7 min.", "r²SCAN+rVV10 single point with band energies, 2 runs (cell with vacuum): 89 s (108 atoms, 9 k-points, bands at 20 k-points) and 3.3 min (180 atoms, 6 k-points, bands at 14 k-points) on 16 vCPUs (Intel Xeon).", "r²SCAN+rVV10 single point with band energies, 2 runs (36 atoms, bands at 1 k-point): 19 s (16 k-points) and 25 s (3×3×3 k-mesh) on 4 vCPUs (Intel Xeon).", "HSE06 single point with band energies (36 atoms, 16 k-points, bands at 3 k-points): 36 s on 16 vCPUs (AMD EPYC).", "HSE06 single point, 2 runs (4 k-points, cell with vacuum): 64 s (72 atoms) and 2.8 min (108 atoms) on 16 vCPUs (Intel Xeon).", "Together these used 18 vCPU-hours.", "These runs were for 4 cuts of its faces together."]}}